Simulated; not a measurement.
{"formula": "MgCdPtO4", "space_group": "Imma", "property": "band gap", "method": {"name": "HSE06, without phonons or spin–orbit coupling, but for the values that name the coupling", "program": "dft", "known_error": "We have no test on such crystals, and in our tests on nine compounds of Pd, Pt or Ir without moments, none an oxide, fluoride or chloride, HSE06 missed the measured gap by 0.3 eV on average, either way."}, "notes": ["If this gap lies between the filled and the empty d levels of Pt, excitations within that shell can absorb light far below it.", "The change that spin–orbit coupling makes to the gap is from HSE06 made self-consistent with it.", "Coordinates of k are in the reciprocal axes of the conventional cell."], "structure": {"cell": {"a": 6.099, "b": 6.312, "c": 8.843}, "sites": [["Mg", "4c", 0.25, 0.25, 0.25], ["Cd", "4e", 0, 0.25, 0.6459], ["Pt", "4a", 0, 0, 0], ["O", "8h", 0, 0.035, 0.2282], ["O", "8i", 0.2119, 0.25, 0.0094]], "relaxed_in": "r²SCAN", "starting_structure": "a calculated one from the Alexandria database"}, "values": {"band_gap_eV": 2.67, "gap_type": "direct", "valence_top_at": "zone-boundary point k = (0, 0, 1)", "conduction_bottom_at": "zone-boundary point k = (0, 0, 1)", "least_direct_gap_eV": 2.67, "band_gap_with_spin_orbit_eV": 2.69, "least_direct_gap_with_spin_orbit_eV": 2.69}, "ground_state": {"method": "r²SCAN", "program": "dft", "energy_above_hull_meV_per_atom": 0, "band_gap_eV": 1.37, "band_gap_with_spin_orbit_eV": 1.39, "magnetic_order": "none"}, "run_times": {"this_property": ["HSE06 single point with band energies, 2 runs (14 atoms): 5 s (3×3×3 k-mesh, bands at 1 k-point) and 56 s (108 k-points, bands at 3 k-points) on 16 vCPUs.", "HSE06+SOC single point with band energies (14 atoms, 3×3×3 k-mesh, bands at 1 k-point): 72 s on 16 vCPUs (Intel Xeon).", "Together these used 35 vCPU-minutes."]}}